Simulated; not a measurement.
{"formula": "C14H13BrF4N2O", "space_group": "P-1", "property": "effective masses", "method": {"name": "r²SCAN+rVV10 without spin–orbit coupling or phonons, as the bare bands' conductivity masses, averaged over each edge's carriers at 300 K", "program": "The DFT code and BoltzTraP2 26.3.1"}, "notes": ["A carrier's mass is the harmonic mean over directions.", "The distance to the next band is the least at one k-point, among the states within 0.1 eV of the edge.", "A density-of-states mass gives the effective density of states at 300 K, and can lie under the conductivity mass where a band isn't parabolic.", "Values are capped at 50 mₑ. A heavier mass is only rough, and the interpolation's noise can make it far too light.", "Coordinates of k are in the reciprocal axes of the conventional cell.", "The remaining notes are on the crystal's structure and ground state.", "In a crystal of molecules, the gap in r²SCAN+rVV10 was typically 35 to 45% narrower than by G₀W₀ in our tests."], "structure": {"cell": {"a": 4.481, "b": 11.971, "c": 13.24, "alpha": 81.87, "beta": 82.57, "gamma": 88.81}, "sites": [["C", "2i", 0.0404, 0.3647, 0.2673], ["C", "2i", 0.0524, 0.656, 0.824], ["C", "2i", 0.0685, 0.697, 0.6378], ["C", "2i", 0.1144, 0.0794, 0.636], ["C", "2i", 0.09, 0.9669, 0.1386], ["C", "2i", 0.1077, 0.8468, 0.3111], ["C", "2i", 0.2126, 0.8707, 0.2057], ["C", "2i", 0.2396, 0.3549, 0.8343], ["C", "2i", 0.2586, 0.7408, 0.8254], ["C", "2i", 0.2776, 0.7811, 0.6404], ["C", "2i", 0.3701, 0.8021, 0.7317], ["C", "2i", 0.4211, 0.6901, 0.3238], ["C", "2i", 0.4775, 0.4087, 0.607], ["C", "2i", 0.4701, 0.2841, 0.7808], ["H", "2i", -0.0197, 1.0047, 0.3605], ["H", "2i", 0.0504, 0.3757, 0.7908], ["H", "2i", 0.1326, 0.0548, 0.8787], ["H", "2i", 0.0643, 0.0429, 0.1755], ["H", "2i", 0.079, 0.7155, 0.4847], ["H", "2i", 0.1739, 0.1144, 0.5558], ["H", "2i", 0.1552, 0.3108, 0.9098], ["H", "2i", 0.2375, 0.9851, 0.0663], ["H", "2i", 0.2979, 0.456, 0.6453], ["H", "2i", 0.3192, 0.0685, 0.6731], ["H", "2i", 0.3384, 0.4346, 0.845], ["H", "2i", 0.3343, 0.5339, 0.4211], ["H", "2i", 0.3989, 0.3804, 0.5402], ["O", "2i", 0.0322, 0.3257, 0.4471], ["N", "2i", 0.2126, 0.7566, 0.3672], ["N", "2i", 0.4224, 0.8055, 0.1624], ["Br", "2i", 0.3704, 0.774, 0.9499], ["F", "2i", 0.0596, 0.4078, 0.0891], ["F", "2i", 0.2429, 0.4463, 0.2648], ["F", "2i", 0.3865, 0.8448, 0.5521], ["F", "2i", 0.4294, 0.1154, 0.2723]], "relaxed_in": "r²SCAN+rVV10", "starting_structure": "a measured one from the Crystallography Open Database"}, "values": {"electron_mass_mₑ": 8.4, "electron_masses_by_direction_mₑ": {"at 7° from a": 4.0, "at 11° from the normal to the ab plane": 13, "at 10° from b": 32}, "electron_density_of_states_mass_mₑ": 5.7, "effective_density_of_conduction_states_at_300_K_per_cm3": 3.4e+20, "conduction_bottom_at": "zone-boundary point k = (0.5, 0, 0.5)", "distance_to_the_next_conduction_band_eV": 0.0, "hole_mass_mₑ": 15, "hole_masses_by_direction_mₑ": {"along a": 6.2, "at 8° from [011]": 33, "at 11° from [01−1]": "over 50"}, "hole_density_of_states_mass_mₑ": 9.0, "effective_density_of_valence_states_at_300_K_per_cm3": 6.8e+20, "valence_top_at": "zone-boundary point k = (0.5, 0.5, 0)", "distance_to_the_next_valence_band_eV": 0.0}, "ground_state": {"method": "r²SCAN+rVV10", "program": "dft", "energy_above_hull_meV_per_atom": 331, "magnetic_order": "none"}, "notes_on_the_results": {"notes": ["Holes, whose edge lies at the zone-boundary point k = (0.5, 0.5, 0): 6.16 mₑ along a, 33.3 at 8° from [011] and 350 at 11° from [01−1], with a harmonic mean of 15.4. Their density-of-states mass, with all bands and valleys, is 8.99 mₑ. At the edge's own wavevector, the next band lies 0.03 eV lower. Among the states within 0.1 eV of the edge, that vertical distance falls to zero."], "on_the_method": {"known_error": "We have no test on crystals of molecules or on bands as narrow as its electrons' and holes', whose masses depend strongly on the functional, and whose real carriers often hop as small polarons."}}, "run_times": {"this_property": ["r²SCAN+rVV10 single point with band energies, 4 runs (70 atoms, 16 k-points): from 39 s (bands at 135 k-points) to 1.9 min (bands at 46 k-points) on 16 vCPUs, summing to 4.1 min.", "BoltzTraP2, band interpolation and Boltzmann transport (70 atoms, 8 bands, 153 irreducible k-points): 4 s on 4 vCPUs (Intel Xeon).", "Together these used 66 vCPU-minutes."]}}